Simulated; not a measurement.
{"formula": "CsPbBr3", "space_group": "P4/mbm", "property": "relaxed structure and formation energy", "method": {"name": "r²SCAN+rVV10", "program": "dft"}, "notes": ["A learned potential took the relaxation's first steps, and DFT finished it. No distortion of lower symmetry was looked for, except any that an order of spins or orbitals brings, so the crystal may be unstable against one.", "The values with spin–orbit coupling rest on a further run, with no atom moved. All the others leave it out. In our tests on four compounds of Pb, formation energies lay 0.12 eV per atom below measured enthalpies on average without the coupling, and 0.03 below with it.", "The hull is built from a list of measured and predicted phases of these elements, in the same method. Most of those were relaxed by a learned potential and then loosely by DFT, which in a few left the potential's cell as it was.", "Without spin–orbit coupling, which lowers free atoms of Tl, Pb, Bi and Po, the cohesive energy is too high.", "A label such as Br1 counts that element's sites, in the structure's order.", "The formation energy is relative to bcc Cs, fcc Pb and solid Br₂.", "Without spin–orbit coupling, the gap in r²SCAN+rVV10 of a halide of Tl or Pb is typically about 10% too narrow.", "With spin–orbit coupling a gap in r²SCAN+rVV10 is usually too narrow, so it needn't be nearer the real one than the gap without."], "values": {"formation_energy_eV_per_atom": -1.472, "energy_above_hull_meV_per_atom": 19, "cohesive_energy_eV_per_atom": 3.14, "band_gap_eV": 2.09, "gap_is_direct": true, "least_direct_gap_eV": 2.09, "density_g_per_cm3": 4.87, "volume_Å3_per_atom": 39.5, "magnetic_order": "none", "formation_energy_with_spin_orbit_eV_per_atom": -1.416, "band_gap_with_spin_orbit_eV": 1.08, "least_direct_gap_with_spin_orbit_eV": 1.08, "dimensions_of_bonding": 3, "is_polar": false, "nearest_neighbours_Å": {"Pb–Br": 2.97, "Cs–Br": 3.67}, "neighbours": {"Cs": "8 Br (4 at 3.67 and 4 at 4.06 Å) [distorted CsBr₈ cube; 4 more Br at 4.71 Å]", "Pb": "6 Br (4 at 2.97 and 2 at 3.00 Å) [PbBr₆ octahedron]", "Br1": "2 Pb at 3.00 Å (180° apart) and 4 Cs at 4.06 Å", "Br2": "2 Pb at 2.97 Å (150° apart) and 2 Cs at 3.67 Å"}, "lowest_mixture_of_other_formulas": [{"formula": "CsPb2Br5", "space_group": "I4/mcm", "share_of_atoms": 0.686, "formation_energy_eV_per_atom": -1.345, "structure_is_from": "the Materials Project"}, {"formula": "Cs4PbBr6", "space_group": "R-3c", "share_of_atoms": 0.314, "formation_energy_eV_per_atom": -1.802, "structure_is_from": "the Materials Project"}], "energy_above_that_mixture_meV_per_atom": 16}, "measured": ["Measured on CsPbBr3 (orthorhombic, Pnma): density 4.86 g/cm³.", "Measured on CsPbBr3 (orthorhombic, Pnma): density 4.87 g/cm³ (300 K).", "Measured on CsPbBr3 (Pnma): volume 39.66 Å³/atom (293 K, diffraction).", "Measured on CsPbBr3 (Pnma): volume 39.83 Å³/atom (diffraction)."], "structure": {"cell": {"a": 8.115, "c": 5.999}, "sites": [["Cs", "2c", 0, 0.5, 0.5], ["Pb", "2a", 0, 0, 0], ["Br", "2b", 0, 0, 0.5], ["Br", "4g", 0.1837, 0.6837, 0]], "relaxed_in": "r²SCAN+rVV10", "before_relaxation": {"source": "a calculated one from the Materials Cloud three-dimensional crystals database, as copied in the data set Massive Atomic Diversity", "space_group": "P4/mbm", "cell": {"a": 8.099, "c": 5.963}, "sites": [["Cs", "2c", 0, 0.5, 0.5], ["Pb", "2a", 0, 0, 0], ["Br", "2b", 0, 0, 0.5], ["Br", "4g", 0.183, 0.683, 0]]}}, "notes_on_the_results": {"notes": ["Through its 6 Br, Pb shares corners with 6 Pb (Pb–Br–Pb 150 to 180°). That count leaves out Cs.", "The crystal lies 19 meV per atom above another structure of this formula, one from the Materials Project in space group Pnma. That structure has a formation energy of −1.491 eV per atom and 36.8 Å³ per atom, and is listed with 20 atoms in its primitive cell. On its own mesh of k-points, that structure's gap is 3.3 eV in r²SCAN+rVV10.", "No moments survive from a start with parallel spins.", "The band gap is direct, at Z."], "on_the_method": {"known_error": "On compounds with a large volume per atom in our tests, it missed measured formation enthalpies by 0.06 eV per atom and volumes by 1.7% on average. Its competing phases and elements may have used any of our builds. Put on one zero, their energies agreed within 0.13 meV per atom in nine of ten, but about one magnetic run in fifty ended in another state."}}, "run_times": {"relaxation_and_ground_state": ["r²SCAN+rVV10 single point, 2 runs (10 atoms): 7 s (16 k-points) and 11 s (24 k-points, spin-polarised) on 4 vCPUs (AMD EPYC).", "r²SCAN+rVV10 relaxation (10 atoms, 24 k-points, 5 steps): 11 s on 4 vCPUs (AMD EPYC).", "r²SCAN+rVV10 relaxation (10 atoms, 175 k-points, 3 steps): 8 s on 16 vCPUs (AMD EPYC).", "r²SCAN+rVV10 single point with band energies (10 atoms, 24 k-points, bands at 59 k-points): 9 s on 16 vCPUs (AMD EPYC).", "r²SCAN+rVV10 single point with band energies (10 atoms, 24 k-points, bands at 15 k-points): 10 s on 4 vCPUs (AMD EPYC).", "r²SCAN+rVV10+SOC single point with band energies, 2 runs (10 atoms, 16 k-points): 8 s (bands at 9 k-points) and 9 s (with a search for the band edges over many further k-points) on 16 vCPUs (AMD EPYC).", "Together these used 12 vCPU-minutes."]}}